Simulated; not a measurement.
{"formula": "BaGeIrO6", "space_group": "P312", "property": "lattice thermal conductivity", "of": {"temperature_K": 300}, "method": {"name": "the phonons' Boltzmann equation with three-phonon, four-phonon and isotope scattering but none by spins, and wave-like tunnelling between branches, on forces from r²SCAN", "program": "The DFT code, phono3py 4.13 and FourPhonon 1.3, with our own scripts for the force constants", "known_error": "In our test of r²SCAN near 300 K on 44 crystals that are bonded in three dimensions, it lay typically 13% above single crystals' measured values and 50% above polycrystals', and one in ten was off by a factor of 2. None of those was a metal or a magnet, or held hydrogen."}, "notes": ["The crystal is taken as perfectly ordered, and any mixing of its elements on one kind of site, as in a solid solution, would usually lower the conductivity, and greatly if their masses differ widely.", "The conductivity is a mean over directions, for the perfect lattice as it is at 0 K, whether or not that survives to this temperature.", "The force constants were fitted to the forces in 78 randomly displaced supercells, with Born charges found by perturbation theory with PBEsol+U, on the crystal as relaxed in that, with a U of 2.5 eV on Ir.", "The strongest bonds set the cubic forces' share, which says little of a loosely held atom.", "The carriers' medians are weighted by the heat that each mode carries, and that of the free path needn't be the product of the other two. These medians follow whichever modes still carry the heat, so more scattering can raise them.", "Branches are counted from the lowest at each wavevector.", "The phonons' mesh has 1,089 wavevectors, and a listed mode's share of the heat is that of all its equivalent wavevectors together. The modes nearest Γ also stand for the longer waves that the mesh misses, so their shares, and those of the lowest frequencies, depend on the mesh.", "Tunnelling between branches is in the conductivity, and is left out of the shares of the heat and of the medians.", "The heat capacity and the diffusivity too are the vibrations' alone.", "Wavevectors q are in the reciprocal axes of the conventional cell.", "The values leave out spin–orbit coupling.", "The remaining notes are on the crystal's structure and ground state.", "The magnetic orders were compared without spin–orbit coupling, which is strong on Ir, and can change which is lowest.", "r²SCAN can choose the wrong magnetic order, or give one to a crystal that really has none."], "caution": "The crystal's structure or ground state is in some doubt; see the notes after the results.", "values": {"conductivity_W_per_m_K": 5.6, "conductivity_by_axis_W_per_m_K": {"a": 6.6, "b": 6.6, "c": 3.5}, "isotopically_pure_conductivity_W_per_m_K": 5.6, "conductivity_in_100_nm_grains_W_per_m_K": 4.0, "conductivity_by_axis_within_one_100_nm_grain_W_per_m_K": {"a": 4.9, "b": 4.9, "c": 2.3}, "frequency_below_which_heat_is_carried_in_100_nm_grains_cm-1": {"50%": 67, "90%": 243}, "percent_of_heat_by_the_lowest_three_branches_in_100_nm_grains": 66, "lattice_thermal_diffusivity_mm2_per_s": 2.6, "isochoric_heat_capacity_MJ_per_m3_K": 2.14, "heat_carriers": {"median_free_path_nm": 25, "median_speed_km_per_s": 2.4, "median_lifetime_ps": 11, "percent_of_heat_capacity_that_carries_half_the_heat": 2.4}, "frequency_below_which_heat_is_carried_cm-1": {"50%": 60, "90%": 162}, "percent_of_heat_by_frequency_cm-1": {"0 to 50": 39, "50 to 100": 42, "100 to 150": 8, "150 to 200": 4, "200 to 250": 2, "250 to 300": 3, "over 300": 3}, "percent_of_heat_by_branch": {"1": 22, "2": 23, "3": 29, "4": 7, "5": 3, "6": 4, "7 to 27": 13}, "modes_that_carry_the_most_heat": [{"branch": 3, "at": "q = (1/11, 0, 0)", "equivalent_wavevectors": 6, "frequency_cm-1": 39, "speed_km_per_s": 5.5, "lifetime_ps": 46, "percent_of_heat": 8.0}, {"branch": 3, "at": "q = (1/11, 0, 1/9)", "equivalent_wavevectors": 12, "frequency_cm-1": 46, "speed_km_per_s": 5.0, "lifetime_ps": 15, "percent_of_heat": 3.6}, {"branch": 2, "at": "q = (1/11, 0, 1/9)", "equivalent_wavevectors": 12, "frequency_cm-1": 26, "speed_km_per_s": 2.7, "lifetime_ps": 48, "percent_of_heat": 3.5}, {"branch": 3, "at": "q = (0, 0, 1/9)", "equivalent_wavevectors": 2, "frequency_cm-1": 29, "speed_km_per_s": 4.3, "lifetime_ps": 73, "percent_of_heat": 2.7}, {"branch": 1, "at": "q = (1/11, 0, 1/9)", "equivalent_wavevectors": 12, "frequency_cm-1": 23, "speed_km_per_s": 3.1, "lifetime_ps": 24, "percent_of_heat": 2.3}, {"branch": 2, "at": "q = (1/11, 0, 0)", "equivalent_wavevectors": 6, "frequency_cm-1": 22, "speed_km_per_s": 3.2, "lifetime_ps": 26, "percent_of_heat": 1.5}, {"branch": 3, "at": "q = (1/11, 1/11, 0)", "equivalent_wavevectors": 6, "frequency_cm-1": 64, "speed_km_per_s": 4.5, "lifetime_ps": 17, "percent_of_heat": 1.4}, {"branch": 2, "at": "q = (1/11, 1/11, 0)", "equivalent_wavevectors": 6, "frequency_cm-1": 34, "speed_km_per_s": 2.9, "lifetime_ps": 32, "percent_of_heat": 1.1}], "heat_capacity_weighted_anharmonic_linewidth_percent_of_frequency": 1.5, "cubic_forces_at_classical_thermal_displacements_percent_of_harmonic": 14, "four_phonon_percent_of_heat_carrying_phonons_scattering": 6, "tunnelling_percent_of_conductivity": 3}, "structure": {"cell": {"a": 5.109, "c": 5.809}, "sites": [["Ba", "1a", 0, 0, 0], ["Ge", "1d", "1/3", "2/3", 0.5], ["Ir", "1f", "2/3", "1/3", 0.5], ["O", "6l", 0.0039, 0.3833, 0.6831]], "relaxed_in": "r²SCAN", "starting_structure": "a calculated one from the Alexandria database"}, "ground_state": {"method": "r²SCAN", "program": "dft", "energy_above_hull_meV_per_atom": 22, "magnetic_order": "antiferromagnetic", "kind_of_order_is_decided_in_this_method": false}, "notes_on_the_results": {"notes": ["The forces are those of the antiferromagnetic state that was calculated, at 0 K. Its spins then have less symmetry than the crystal, so the fit averages the force constants over their domains, and misses the harmonic forces by 1.4%. Heat that the spins carry is left out, and so is their scattering of phonons. That scattering would lower the lattice's part, above all where the spins are disordered. In our test at 300 K, MnF₂, MnO and MnTe, and NiO and Fe₂O₃ with a U, came out at 0.7 to 1.4 times their measured conductivities, but Cr₂O₃ at 3.4 times.", "The conductivity would be 7% higher without four-phonon scattering, and 1% lower in the relaxation-time approximation.", "Our own correction for the longest sound waves, which phono3py's mesh samples poorly, gives 9% of the conductivity.", "The grains' walls are taken to scatter every phonon. The conductivity in grains includes 0.16 W/(m K) of tunnelling, which was calculated again with the walls' scattering added to the modes' widths. The values by axis within one grain include tunnelling.", "By the fitted force constants, the lowest optical mode at Γ is 87 cm⁻¹, moving the atoms mostly perpendicular to c, with 72% of its kinetic energy on Ba and 15% on Ir; and the lowest mode of the waves that double the cell, at L, is 42 cm⁻¹, moving the atoms mostly perpendicular to c, with 40% of its kinetic energy on Ba, 28% on Ir, 21% on O and 11% on Ge. A mode can be low because its atoms are heavy, so these shares needn't show which atom is held most loosely.", "A separate calculation of its harmonic spectrum, by frozen waves, found no imaginary mode at its own wavevectors.", "The remaining notes are on the crystal's structure and ground state.", "The magnetic order is undecided, since the states that were compared may fill their orbitals differently.", "Without a U, the gap in r²SCAN of a compound with moments on an open d shell can be several times too narrow."]}, "run_times": {"this_property": ["Drawing of randomly displaced supercells: 2 s on 4 vCPUs (AMD EPYC).", "r²SCAN single point, 82 runs (spin-polarised): from 40 s (72 atoms, 18 k-points) to 3.2 min (90 atoms, 48 k-points) on 16 vCPUs, summing to 1.9 h.", "PBEsol+U single point, 12 runs (18 atoms, spin-polarised): from 10 s (24 k-points, light settings) to 31 s (36 k-points) on 4 vCPUs (AMD EPYC), summing to 4.0 min.", "PBEsol+U single point, 2 runs (18 atoms, spin-polarised): 17 s (150 k-points) and 21 s (192 k-points) on 16 vCPUs (AMD EPYC).", "PBEsol+U search for the lowest filling of the orbitals, 2 runs (18 atoms, 12 k-points, spin-polarised, light settings): 7 to 13 s each on 4 vCPUs (AMD EPYC).", "PBEsol+U relaxation (18 atoms, 72 k-points, spin-polarised, 6 steps): 32 s on 16 vCPUs (AMD EPYC).", "PBEsol+U single point with band energies, 3 runs (18 atoms, 150 k-points, spin-polarised): from 22 s (bands at 19 k-points) to 58 s (bands at 176 k-points) on 16 vCPUs (AMD EPYC), summing to 1.8 min.", "PBEsol+U DFPT permittivity and Born charges with their ground state (18 atoms, 150 k-points, further k-points of its own for the field's response, spin-polarised): 2.6 min on 16 vCPUs (AMD EPYC).", "phono3py and FourPhonon, phonon Boltzmann transport with three-phonon scattering and randomly sampled four-phonon processes, after a fit of force constants to given forces (9 atoms, 1,089 three-phonon q-points): 4.0 min on 16 vCPUs (Intel Xeon).", "Together these used 33 vCPU-hours."]}}